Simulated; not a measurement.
{"material": "amorphous SiZrO₄ on Si", "family": "amorphous insulators on silicon, germanium and other cubic channels", "design": {"channel": "Si", "host": "Si", "guest": "Zr", "share": 0.5, "nitrogen": 0}, "what": "one cell of amorphous SiZrO₄", "formula": "Zr18O72Si18", "method": "Quenched from the melt with the learned potential PET-MAD, which also gave the vibrations, and relaxed with its cell in r²SCAN (our DFT code). The gap with vibrations is from one snapshot, so its difference from the gap at rest is noisy. A gap is at Γ. It passes over one filled level for every 20 anions, and up to as many empty ones that are spread over fewer than ten atoms. The optical permittivity is from r²SCAN in VASP.", "check_against_measurements": {"summary": "This method failed its check, against internal photoemission from one group on 12 channels and photoemission from seven groups on silicon. Between channels, a change in the insulator's conduction edge over the channel's valence edge was 0.68 eV off (root mean square), where 0.5 was allowed and predicting no change gives 0.70. A change of insulator was 0.69 eV off for electrons, against 0.64, and 0.87 for holes, against 0.92. Without silica, both were about twice as far off as predicting no change. Against internal photoemission, the conduction edges of insulators other than silica lay 0.5 eV too low on silicon, on average, and 0.5 eV too high on germanium. Barriers for holes were 0.7 eV too high on average, and Al₂O₃'s and HfO₂'s on silicon 0.9 to 2.3 eV too high. Nine of the alloy channels weren't compared, SiGe among them. The channel's gap, which the barrier for electrons subtracts, is unchecked, as are the density, the permittivity and the bonds.", "properties": {}}, "caveats": ["By our own rule, a cell is partly crystallised if its cations' strongest Bragg peak is over half a perfect crystal's. Glassy ones have 0.15 to 0.4 of it, and some lie between.", "The hybrid's gaps of these glasses can miss those of real films by about 2 eV either way. Silica's is 9.9 eV against a measured 8.9 (Afanas'ev and Stesmans, 2000)."], "quench_ps": 13.8, "partly_crystallised": false, "density_g_cm3": 3.383, "optical_permittivity_zz": 2.992, "gap_ev": {"r2scan": 4.615, "hse06": 5.742, "dielectric_dependent_pbe0": 7.359, "dielectric_dependent_pbe0_with_vibrations": 7.357}, "cations": {"Si": {"anions_around": 4.0, "median_bond_angstrom": 1.627}, "Zr": {"anions_around": 5.944, "median_bond_angstrom": 2.106}}, "largest_force_left_ev_angstrom": 0.033, "structure_from_learned_potential": {"lattice_angstrom": [[11.753, 0.0, 0.0], [0.0, 11.753, 0.0], [0.0, 0.0, 11.753]], "sites_fractional": [["Si", 0.3021, 0.5363, 0.2577], ["O", 0.523, 0.4355, 0.1415], ["O", 0.4523, 0.2717, 0.3076], ["Si", 0.1782, 0.2572, 0.769], ["O", 0.2987, 0.3829, 0.9873], ["O", 0.0497, 0.0308, 0.3545], ["O", 0.3677, 0.8623, 0.1682], ["Zr", 0.6445, 0.1276, 0.5831], ["O", 0.4531, 0.2431, 0.9744], ["O", 0.7186, 0.0108, 0.9486], ["O", 0.0038, 0.8192, 0.2677], ["O", 0.967, 0.8137, 0.6235], ["O", 0.7447, 0.1454, 0.4497], ["O", 0.4006, 0.6116, 0.1939], ["Zr", 0.1739, 0.1046, 0.241], ["Si", 0.0597, 0.7356, 0.6958], ["Zr", 0.8339, 0.9279, 0.6502], ["O", 0.654, 0.9365, 0.5618], ["Si", 0.0986, 0.5873, 0.5244], ["Zr", 0.3564, 0.188, 0.4402], ["O", 0.8432, 0.3062, 0.757], ["Si", 0.7156, 0.8843, 0.8972], ["Zr", 0.5812, 0.1209, 0.0004], ["O", 0.2302, 0.557, 0.5458], ["O", 0.1261, 0.3354, 0.6684], ["O", 0.5952, 0.8633, 0.8383], ["O", 0.5945, 0.6434, 0.0835], ["Zr", 0.8099, 0.1673, 0.8483], ["O", 0.0289, 0.7244, 0.8281], ["O", 0.0139, 0.6465, 0.1011], ["O", 0.9222, 0.4987, 0.2232], ["O", 0.917, 0.0079, 0.1658], ["Si", 0.3847, 0.3324, 0.892], ["Si", 0.4438, 0.885, 0.0565], ["O", 0.4456, 0.4958, 0.5888], ["Zr", 0.6288, 0.2201, 0.3197], ["O", 0.4931, 0.6792, 0.7755], ["O", 0.2333, 0.8683, 0.425], ["O", 0.6586, 0.2153, 0.8831], ["Zr", 0.9117, 0.1259, 0.3987], ["Si", 0.9454, 0.523, 0.0864], ["O", 0.6548, 0.7525, 0.4397], ["Si", 0.5312, 0.5655, 0.1796], ["Zr", 0.2997, 0.9015, 0.5992], ["Zr", 0.0537, 0.8812, 0.4525], ["Zr", 0.0217, 0.6428, 0.2787], ["O", 0.4692, 0.4265, 0.8435], ["Si", 0.3377, 0.4784, 0.5082], ["O", 0.6595, 0.2855, 0.6345], ["O", 0.9561, 0.2946, 0.3938], ["Zr", 0.4116, 0.3067, 0.1443], ["Zr", 0.8484, 0.434, 0.3921], ["Si", 0.0598, 0.0774, 0.6496], ["O", 0.9836, 0.8525, 0.036], ["Zr", 0.5321, 0.5249, 0.7289], ["O", 0.5303, 0.1625, 0.4634], ["O", 0.3968, 0.8824, 0.7372], ["O", 0.8266, 0.4167, 0.5565], ["O", 0.1843, 0.7815, 0.6621], ["O", 0.0384, 0.1975, 0.1566], ["O", 0.4501, 0.0128, 0.0079], ["O", 0.295, 0.3454, 0.5092], ["O", 0.0434, 0.4839, 0.4485], ["O", 0.0409, 0.6068, 0.6459], ["O", 0.4146, 0.7999, 0.9514], ["O", 0.1182, 0.2632, 0.8928], ["O", 0.5761, 0.8658, 0.102], ["O", 0.8946, 0.9685, 0.4913], ["O", 0.8236, 0.6152, 0.3779], ["O", 0.2768, 0.414, 0.1999], ["Zr", 0.149, 0.3134, 0.0481], ["O", 0.8191, 0.8453, 0.8137], ["O", 0.952, 0.0372, 0.7253], ["O", 0.5494, 0.9335, 0.3498], ["O", 0.2626, 0.203, 0.1306], ["O", 0.3424, 0.0626, 0.5526], ["O", 0.0129, 0.1686, 0.5539], ["O", 0.4445, 0.8366, 0.5009], ["O", 0.7355, 0.753, 0.2231], ["O", 0.8233, 0.1774, 0.2442], ["O", 0.1238, 0.977, 0.5804], ["O", 0.7467, 0.7873, 0.9989], ["O", 0.6072, 0.5875, 0.2952], ["O", 0.3146, 0.2773, 0.7866], ["O", 0.364, 0.5165, 0.3798], ["O", 0.7047, 0.3644, 0.343], ["Si", 0.5794, 0.8662, 0.4672], ["Si", 0.6616, 0.7602, 0.107], ["O", 0.8536, 0.5682, 0.9955], ["O", 0.1829, 0.6044, 0.2673], ["O", 0.1844, 0.2135, 0.3859], ["O", 0.3324, 0.0629, 0.3117], ["Si", 0.4692, 0.8055, 0.8234], ["O", 0.0665, 0.6989, 0.4452], ["Si", 0.706, 0.6754, 0.3371], ["Si", 0.7601, 0.3763, 0.6709], ["Zr", 0.9212, 0.7259, 0.9527], ["Si", 0.9077, 0.1442, 0.1373], ["O", 0.1608, 0.1268, 0.7271], ["O", 0.6951, 0.4869, 0.7224], ["O", 0.1394, 0.9623, 0.1565], ["O", 0.5853, 0.1869, 0.1548], ["Si", 0.0134, 0.9089, 0.1565], ["O", 0.742, 0.0641, 0.7151], ["O", 0.8705, 0.1767, 0.0105], ["Zr", 0.3776, 0.9019, 0.3307], ["Zr", 0.102, 0.3152, 0.4995], ["O", 0.0264, 0.4247, 0.043]]}, "structure_after_r2scan": {"lattice_angstrom": [[11.404, 0.028, -0.149], [0.028, 12.053, 0.343], [-0.149, 0.343, 11.796]], "sites_fractional": [["Si", 0.3037, 0.5414, 0.2594], ["O", 0.5268, 0.4458, 0.1453], ["O", 0.4564, 0.2758, 0.3079], ["Si", 0.1712, 0.2541, 0.7684], ["O", 0.2853, 0.3859, 0.9817], ["O", 0.0458, 0.0313, 0.3522], ["O", 0.3654, 0.8661, 0.1675], ["Zr", 0.6366, 0.1242, 0.585], ["O", 0.449, 0.251, 0.9844], ["O", 0.716, 0.0096, 0.9461], ["O", 0.007, 0.8224, 0.2656], ["O", 0.9648, 0.8081, 0.6214], ["O", 0.7516, 0.1521, 0.4637], ["O", 0.4034, 0.6182, 0.1958], ["Zr", 0.1712, 0.1097, 0.2436], ["Si", 0.065, 0.7297, 0.6921], ["Zr", 0.8356, 0.9258, 0.6507], ["O", 0.6619, 0.9313, 0.5594], ["Si", 0.0955, 0.5842, 0.5266], ["Zr", 0.3607, 0.1875, 0.4374], ["O", 0.8335, 0.2909, 0.7456], ["Si", 0.7204, 0.8863, 0.9024], ["Zr", 0.5739, 0.1214, 0.0022], ["O", 0.2303, 0.5463, 0.5464], ["O", 0.1203, 0.3323, 0.6626], ["O", 0.5992, 0.8554, 0.8432], ["O", 0.6045, 0.65, 0.091], ["Zr", 0.7987, 0.1591, 0.8467], ["O", 0.0437, 0.7245, 0.826], ["O", 0.0175, 0.6513, 0.1041], ["O", 0.9127, 0.5094, 0.221], ["O", 0.9134, 0.003, 0.1479], ["Si", 0.3772, 0.3361, 0.8946], ["Si", 0.4413, 0.8851, 0.0549], ["O", 0.4496, 0.4935, 0.5933], ["Zr", 0.6359, 0.2121, 0.3143], ["O", 0.4918, 0.6786, 0.7845], ["O", 0.2335, 0.8767, 0.4239], ["O", 0.6403, 0.2041, 0.8678], ["Zr", 0.9153, 0.1291, 0.4066], ["Si", 0.9445, 0.5336, 0.0866], ["O", 0.6603, 0.748, 0.447], ["Si", 0.5368, 0.5703, 0.1846], ["Zr", 0.3063, 0.9037, 0.5976], ["Zr", 0.0554, 0.8793, 0.4556], ["Zr", 0.0153, 0.6486, 0.2821], ["O", 0.4629, 0.4303, 0.8463], ["Si", 0.341, 0.4731, 0.5091], ["O", 0.6388, 0.2798, 0.625], ["O", 0.9561, 0.2993, 0.3887], ["Zr", 0.4095, 0.3214, 0.147], ["Zr", 0.8436, 0.4335, 0.3854], ["Si", 0.0668, 0.0737, 0.6501], ["O", 0.005, 0.8563, 0.0325], ["Zr", 0.5309, 0.5295, 0.7339], ["O", 0.5351, 0.1365, 0.4453], ["O", 0.3946, 0.8792, 0.7421], ["O", 0.8102, 0.4093, 0.5467], ["O", 0.1888, 0.7761, 0.6465], ["O", 0.0281, 0.1948, 0.1492], ["O", 0.4448, 0.0112, 0.0004], ["O", 0.3005, 0.3421, 0.5075], ["O", 0.0368, 0.4859, 0.4522], ["O", 0.0437, 0.604, 0.649], ["O", 0.413, 0.7989, 0.9568], ["O", 0.1016, 0.2607, 0.8862], ["O", 0.5781, 0.867, 0.1018], ["O", 0.8989, 0.9712, 0.4943], ["O", 0.8338, 0.6155, 0.3836], ["O", 0.2813, 0.4265, 0.1991], ["Zr", 0.1338, 0.3124, 0.0388], ["O", 0.827, 0.8498, 0.8219], ["O", 0.9563, 0.0299, 0.7216], ["O", 0.5566, 0.9254, 0.3434], ["O", 0.2558, 0.2186, 0.1369], ["O", 0.3531, 0.0654, 0.5586], ["O", 0.0207, 0.1676, 0.5522], ["O", 0.4493, 0.8401, 0.5025], ["O", 0.7407, 0.7582, 0.2333], ["O", 0.8204, 0.1604, 0.2486], ["O", 0.1296, 0.977, 0.5832], ["O", 0.7593, 0.796, 0.0107], ["O", 0.6135, 0.5883, 0.3034], ["O", 0.31, 0.2778, 0.7922], ["O", 0.3701, 0.5151, 0.382], ["O", 0.7067, 0.3571, 0.326], ["Si", 0.5872, 0.863, 0.4666], ["Si", 0.6688, 0.7654, 0.1134], ["O", 0.8574, 0.5839, 0.987], ["O", 0.1808, 0.605, 0.2745], ["O", 0.1843, 0.2131, 0.3853], ["O", 0.336, 0.0664, 0.3126], ["Si", 0.4697, 0.8001, 0.8307], ["O", 0.0668, 0.6984, 0.4464], ["Si", 0.7111, 0.6768, 0.3457], ["Si", 0.7452, 0.3651, 0.6608], ["Zr", 0.9353, 0.7364, 0.9505], ["Si", 0.8968, 0.1371, 0.1353], ["O", 0.1641, 0.1263, 0.7314], ["O", 0.6904, 0.4726, 0.7183], ["O", 0.1449, 0.9726, 0.1622], ["O", 0.5844, 0.1796, 0.1552], ["Si", 0.0195, 0.9118, 0.1524], ["O", 0.7377, 0.0556, 0.7152], ["O", 0.8431, 0.1807, 0.0139], ["Zr", 0.3793, 0.9068, 0.3263], ["Zr", 0.1046, 0.3173, 0.4953], ["O", 0.023, 0.4332, 0.0494]]}, "run_times": ["r²SCAN and HSE06 on the channel's crystal in our DFT code (8 atoms): 26 s on 16 vCPUs (Intel Xeon).", "melt, quench and vibrations of the glass with PET-MAD, 6 runs (108 atoms): 3,154 to 3,234 s each on 4 vCPUs (AMD EPYC).", "r²SCAN relaxation of the glass in our DFT code, 6 runs (108 atoms): 109 to 678 s each on 16 vCPUs (AMD EPYC, Intel Xeon).", "levels of the glass in our DFT code, once with HSE06 and twice with dielectric-dependent PBE0, 6 runs (108 atoms): 219 to 726 s each on 16 vCPUs (AMD EPYC, Intel Xeon).", "melt and quench of the insulator on the channel with PET-MAD, 10 runs (224 atoms): 966 to 2,004 s each on 16 vCPUs (AMD EPYC, Intel Xeon).", "r²SCAN relaxation of the stack in our DFT code, 10 runs (224 atoms): 88 to 419 s each on 16 vCPUs (AMD EPYC, Intel Xeon)."]}